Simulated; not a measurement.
{"formula": "Cs4Pb3Cl10", "space_group": "I4/mmm", "property": "relaxed structure and formation energy", "method": {"name": "r²SCAN+rVV10", "program": "dft"}, "notes": ["A learned potential took the relaxation's first steps, and DFT finished it. No distortion of lower symmetry was looked for, except any that an order of spins or orbitals brings, so the crystal may be unstable against one.", "The values with spin–orbit coupling rest on a further run, with no atom moved. All the others leave it out. In our tests on four compounds of Pb, formation energies lay 0.12 eV per atom below measured enthalpies on average without the coupling, and 0.03 below with it.", "The hull is built from a list of measured and predicted phases of these elements, in the same method. Most of those were relaxed by a learned potential and then loosely by DFT, which in a few left the potential's cell as it was.", "Without spin–orbit coupling, which lowers free atoms of Tl, Pb, Bi and Po, the cohesive energy is too high.", "A label such as Cs1 counts that element's sites, in the structure's order.", "The formation energy is relative to bcc Cs, fcc Pb and Cl₂ molecules.", "Our list of phases has no other structure of this formula, so none was compared.", "Without spin–orbit coupling, the gap in r²SCAN+rVV10 of a halide of Tl or Pb is typically about 10% too narrow.", "With spin–orbit coupling a gap in r²SCAN+rVV10 is usually too narrow, so it needn't be nearer the real one than the gap without."], "structure": {"cell": {"a": 5.616, "c": 39.421}, "sites": [["Cs", "4e", 0, 0, 0.3005], ["Cs", "4e", 0, 0, 0.4312], ["Pb", "2a", 0, 0, 0], ["Pb", "4e", 0, 0, 0.1439], ["Cl", "4c", 0, 0.5, 0], ["Cl", "4e", 0, 0, 0.0714], ["Cl", "4e", 0, 0, 0.2151], ["Cl", "8g", 0, 0.5, 0.1393]], "relaxed_in": "r²SCAN+rVV10", "before_relaxation": {"source": "a calculated one from the Alexandria database", "space_group": "I4/mmm", "cell": {"a": 5.733, "c": 40.265}, "sites": [["Cs", "4e", 0, 0, 0.2991], ["Cs", "4e", 0, 0, 0.4314], ["Pb", "2a", 0, 0, 0], ["Pb", "4e", 0, 0, 0.144], ["Cl", "4c", 0, 0.5, 0], ["Cl", "4e", 0, 0, 0.0711], ["Cl", "4e", 0, 0, 0.2139], ["Cl", "8g", 0, 0.5, 0.1417]]}}, "values": {"formation_energy_eV_per_atom": -1.871, "energy_above_hull_meV_per_atom": 25, "cohesive_energy_eV_per_atom": 3.37, "band_gap_eV": 2.59, "gap_is_direct": true, "least_direct_gap_eV": 2.59, "density_g_per_cm3": 4.03, "volume_Å3_per_atom": 36.56, "magnetic_order": "none", "formation_energy_with_spin_orbit_eV_per_atom": -1.819, "band_gap_with_spin_orbit_eV": 1.52, "least_direct_gap_with_spin_orbit_eV": 1.52, "dimensions_of_bonding": 3, "is_polar": false, "nearest_neighbours_Å": {"Pb–Cl": 2.81, "Cs–Cl": 3.37}, "neighbours": {"Cs1": "9 Cl (1 at 3.37, 4 at 3.68 and 4 at 4.02 Å)", "Cs2": "12 Cl (4 at 3.90, 4 at 3.95 and 4 at 3.97 Å) [CsCl₁₂ cuboctahedron]", "Pb1 and Pb2": "6 Cl at 2.81 to 2.86 Å [PbCl₆ octahedron, angles 86 to 94°]", "Cl1, Cl2 and Cl4": "2 Pb at 2.81 to 2.86 Å (173 to 180° apart) and 4 Cs at 3.68 to 3.97 Å", "Cl3": "1 Pb at 2.81 Å and 5 Cs (1 at 3.37 and 4 at 4.02 Å)"}, "lowest_mixture_of_other_formulas": [{"formula": "CsPb2Cl5", "space_group": "I4/mcm", "share_of_atoms": 0.538, "formation_energy_eV_per_atom": -1.71, "structure_is_from": "the Materials Project"}, {"formula": "Cs4PbCl6", "space_group": "R-3c", "share_of_atoms": 0.462, "formation_energy_eV_per_atom": -2.113, "structure_is_from": "the Materials Project"}], "energy_above_that_mixture_meV_per_atom": 25}, "notes_on_the_results": {"notes": ["Through its 6 Cl, Pb1 shares corners with 6 Pb (Pb–Cl–Pb 180°). Through its 6 Cl, Pb2 shares corners with 5 Pb (Pb–Cl–Pb 173 to 180°). That count leaves out Cs.", "The relaxed crystal is itself among the listed phases, one from Alexandria.", "No moments survive from a start with parallel spins.", "The band gap is direct, at the zone-boundary point k = (0.5, 0.5, 0). Here k is in the reciprocal axes of the conventional cell."], "on_the_method": {"known_error": "On compounds with a large volume per atom in our tests, it missed measured formation enthalpies by 0.06 eV per atom and volumes by 1.7% on average. Its competing phases and elements may have used any of our builds. Put on one zero, their energies agreed within 0.13 meV per atom in nine of ten, but about one magnetic run in fifty ended in another state."}}, "run_times": {"relaxation_and_ground_state": ["The learned potential PET-MAD, first guess at the structure, which DFT may not use (17 atoms): 11 s on 4 vCPUs (Intel Xeon).", "r²SCAN+rVV10 single point, 2 runs (17 atoms, 25 k-points): 22 s and 27 s (spin-polarised) on 4 vCPUs (Intel Xeon).", "r²SCAN+rVV10 relaxation, 2 runs (17 atoms): 9 s (81 k-points, 2 steps) and 11 s (25 k-points, 8 steps) on 16 vCPUs (Intel Xeon).", "r²SCAN+rVV10 single point with band energies (17 atoms, 25 k-points, bands at 30 k-points): 9 s on 16 vCPUs (Intel Xeon).", "r²SCAN+rVV10 single point with band energies, 3 runs (17 atoms, 25 k-points): from 16 s (bands at 5 k-points) to 21 s (bands at 9 k-points) on 4 vCPUs (Intel Xeon), summing to 56 s.", "r²SCAN+rVV10+SOC single point with band energies, 2 runs (17 atoms, 25 k-points): 17 s (bands at 6 k-points) and 17 s (with a search for the band edges over many further k-points) on 16 vCPUs (Intel Xeon).", "Together these used 25 vCPU-minutes."]}}